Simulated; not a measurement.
{"formula": "MgTi5Co6", "space_group": "Immm", "property": "plasma frequency and Fermi velocity", "method": {"name": "r²SCAN", "program": "The DFT code and BoltzTraP2 26.3.1", "known_error": "In our tests on 28 metals, its plasma frequencies missed the measured ones by 13% in the median and were mostly too high, most of all in the magnets Fe and FeSn, at 1.7 and 2.6 times the measured."}, "notes": ["BoltzTraP2 interpolated the bands from 1513 irreducible k-points. The sums over the Fermi surface are at 300 K, without spin–orbit coupling. The plasma frequency is Drude's, unscreened. All electrons are taken to have one mean free path λ, which isn't calculated. Correlations that make electrons heavier are left out.", "These are the figures of the magnetic order that is given, and can change much with that order.", "The remaining notes are on the crystal's structure and ground state.", "r²SCAN can give a metal moments that are too large, or that the real one lacks, and can choose the wrong order."], "values": {"plasma_frequency_eV": 2.88, "rms_fermi_velocity_1e5_m_per_s": 3.51, "resistivity_times_mean_free_path_1e-16_ohm_m2": 22.9, "lowest_plasma_frequency_eV": 2.46, "highest_plasma_frequency_eV": 3.11, "resistivity_times_mean_free_path_along_best_axis_1e-16_ohm_m2": 19.7, "resistivity_times_mean_free_path_along_worst_axis_1e-16_ohm_m2": 30.2, "spin_polarisation_of_current_percent": 93}, "structure": {"cell": {"a": 4.222, "b": 5.98, "c": 12.658}, "sites": [["Mg", "2a", 0, 0, 0], ["Ti", "2d", 0.5, 0, 0.5], ["Ti", "4i", 0, 0, 0.3327], ["Ti", "4j", 0.5, 0, 0.1626], ["Co", "4h", 0, 0.2355, 0.5], ["Co", "8l", 0, 0.2575, 0.1721]], "relaxed_in": "r²SCAN", "starting_structure": "a calculated one from the Alexandria database"}, "ground_state": {"method": "r²SCAN", "program": "dft", "energy_above_hull_meV_per_atom": 0, "magnetic_order": "ferromagnetic"}, "notes_on_the_results": {"notes": ["The plasma frequency is 3.11 eV along a, 3.02 along b and 2.46 along c, with a root mean square of 2.88.", "The resistivity times λ is 19.7 × 10⁻¹⁶ Ω m² along a, 21.2 along b and 30.2 along c, with a harmonic mean of 22.9.", "The mean plasma frequency is 2.82 eV for the majority spin and 0.56 eV for the minority spin, which add in squares. In these sums the two spins have 0.31 and 0.04 states per eV and atom, with root-mean-square velocities of 3.64 and 2.11 × 10⁵ m/s. With one relaxation time, the current's spin polarisation is 93%, in favour of the majority spin."]}, "run_times": {"this_property": ["r²SCAN single point with band energies, 11 runs (12 atoms, 540 k-points, spin-polarised): from 20 s (bands at 93 k-points) to 51 s (bands at 320 k-points) on 16 vCPUs (AMD EPYC), summing to 6.2 min.", "BoltzTraP2, band interpolation and Boltzmann transport, 4 runs (12 atoms, 13 bands): from 4 s (93 irreducible k-points) to 13 s (1,513 irreducible k-points) on 4 vCPUs (AMD EPYC), summing to 27 s.", "Together these used 1.7 vCPU-hours."]}}